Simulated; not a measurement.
{"formula": "LiMn3(HSeO3)6(SeO3)2", "space_group": "R-3", "property": "effective masses", "method": {"name": "r²SCAN+U without spin–orbit coupling or phonons, as the bare bands' conductivity masses, averaged over each edge's carriers at 300 K", "program": "The DFT code and BoltzTraP2 26.3.1"}, "notes": ["A carrier's mass is the harmonic mean over directions.", "The distance to the next band is the least at one k-point, among the states within 0.1 eV of the edge.", "A density-of-states mass is that of one band with both spins which would hold as many carriers.", "The moments are held in their order, which a real crystal may have lost at 300 K. Another order, even of nearly the same energy, can halve or double a heavy mass.", "These masses can depend strongly on the U, and with the same U two codes differed by a quarter in one of our tests. Real carriers in such a crystal may hop as small polarons, which are left out.", "Coordinates of k are in the reciprocal axes of the conventional cell.", "The remaining notes are on the crystal's structure and ground state.", "In our tests on oxides, the gap in r²SCAN with a U missed measured ones by 0.5 eV on average, and was about as often too wide as too narrow.", "r²SCAN+U can choose the wrong magnetic order, or give one to a crystal that really has none."], "caution": "Some of these results are doubtful; see the notes after them.", "values": {"electron_mass_mₑ": 1.5, "electron_masses_by_direction_mₑ": {"in the ab plane": 1.1, "along c": 12}, "electron_density_of_states_mass_mₑ": 1.8, "effective_density_of_conduction_states_at_300_K_per_cm3": 5.8e+19, "conduction_bottom_at": "near k = (0, 0, 1.08)", "distance_to_the_next_conduction_band_of_its_spin_eV": 0.47, "distance_to_the_conduction_bottom_of_the_other_spin_eV": 1.74, "hole_mass_mₑ": 11, "hole_masses_by_direction_mₑ": {"in the ab plane": 12, "along c": 10}, "hole_density_of_states_mass_mₑ": 10, "effective_density_of_valence_states_at_300_K_per_cm3": 8.1e+20, "valence_top_at": "zone-boundary point k = (0, 0, 1.5)", "distance_to_the_next_valence_band_of_its_spin_eV": 0.0, "distance_to_the_valence_top_of_the_other_spin_eV": 0.71}, "structure": {"cell": {"a": 11.136, "c": 14.955}, "sites": [["Li", "3a", 0, 0, 0], ["Mn", "9e", 0.5, 0, 0], ["H", "18f", 0.0869, 0.2571, 0.9086], ["Se", "6c", 0, 0, 0.3294], ["Se", "18f", 0.0368, 0.2844, 0.1182], ["O", "18f", -0.0009, 0.2758, 0.2269], ["O", "18f", 0.0117, 0.745, 0.2546], ["O", "18f", 0.0537, 0.1528, 0.3849], ["O", "18f", 0.072, 0.8902, 0.9182]], "relaxed_in": "r²SCAN+U (U = 1.7 eV on Mn)", "starting_structure": "a measured one from the Crystallography Open Database"}, "ground_state": {"method": "r²SCAN+U", "program": "dft", "energy_above_hull_meV_per_atom": 0, "magnetic_order": "ferromagnetic"}, "notes_on_the_results": {"notes": ["The conduction band comes within 0.02 eV of its bottom at the zone-boundary point k = (0, 0, 1.5) too.", "Two bands of one spin meet at the valence top, to within 5 meV.", "The gap of these bands, 1.77 eV, is well under HSE06's, 3.27, but HSE06 can overstate the gaps of such compounds, so either may be the nearer."], "on_the_method": {"known_error": "We have no test on magnets or on bands as narrow as its holes', whose masses depend strongly on the functional and the U, and whose real carriers often hop as small polarons."}}, "run_times": {"this_property": ["r²SCAN+U single point with band energies, 6 runs (42 atoms, 128 k-points, spin-polarised): from 33 s (bands at 2 k-points) to 3.5 min (bands at 320 k-points) on 16 vCPUs (AMD EPYC), summing to 12 min.", "BoltzTraP2, band interpolation and Boltzmann transport (42 atoms, 6 bands, 413 irreducible k-points): 3 s on 4 vCPUs (AMD EPYC).", "Together these used 3.2 vCPU-hours."]}}